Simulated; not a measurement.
{"formula": "Ba6P2Br3Cl", "space_group": "C2/m", "property": "relaxed structure and formation energy", "method": {"name": "r²SCAN+rVV10", "program": "dft"}, "notes": ["A learned potential took the relaxation's first steps, and DFT finished it. No distortion of lower symmetry was looked for, except any that an order of spins or orbitals brings, so the crystal may be unstable against one.", "The hull is built from a list of measured and predicted phases of these elements, in the same method. Most of those were relaxed by a learned potential and then loosely by DFT, which in a few left the potential's cell as it was.", "The states at the Fermi level are averaged over about 0.1 eV.", "A label such as Ba1 counts that element's sites, in the structure's order.", "Our list of phases has no other structure of this formula, so none was compared."], "values": {"formation_energy_eV_per_atom": -1.924, "energy_above_hull_meV_per_atom": 18, "cohesive_energy_eV_per_atom": 4.11, "band_gap_eV": 0.0, "states_at_fermi_level_per_eV_per_atom": 0.36, "unenhanced_sommerfeld_coefficient_mJ_per_K2_per_mol_of_atoms": 0.84, "density_g_per_cm3": 4.58, "volume_Å3_per_atom": 35.11, "magnetic_order": "none", "dimensions_of_bonding": 3, "is_polar": false, "nearest_neighbours_Å": {"Ba–P": 3.06, "Ba–Cl": 3.22, "Ba–Br": 3.33}, "neighbours": {"Ba1": "2 P at 3.12 Å, 1 Cl at 3.22 Å and 3 Br (1 at 3.34 and 2 at 3.41 Å) [BaP₂ClBr₃ octahedron, angles 86 to 96°]", "Ba2": "3 P (2 at 3.18 and 1 at 3.21 Å) and 3 Br at 3.42 Å [BaP₃Br₃ octahedron, angles 84 to 96°]", "Ba3": "1 P at 3.06 Å, 2 Cl at 3.23 Å and 3 Br (2 at 3.33 and 1 at 3.40 Å) [BaPCl₂Br₃ octahedron, angles 86 to 93°]", "P": "6 Ba at 3.06 to 3.21 Å", "Br1": "6 Ba (4 at 3.33 and 2 at 3.42 Å)", "Br2": "6 Ba at 3.34 to 3.42 Å", "Cl": "6 Ba (2 at 3.22 and 4 at 3.23 Å)"}, "lowest_mixture_of_other_formulas": [{"formula": "Ba2PBr", "space_group": "R-3m", "share_of_atoms": 0.667, "formation_energy_eV_per_atom": -1.852, "structure_is_by_analogy": true}, {"formula": "BaBrCl", "space_group": "Pnma", "share_of_atoms": 0.25, "formation_energy_eV_per_atom": -2.83, "structure_is_from": "the Materials Project"}, {"formula": "Ba", "share_of_atoms": 0.083}], "energy_above_that_mixture_meV_per_atom": 18}, "structure": {"cell": {"a": 20.293, "b": 4.626, "c": 9.283, "beta": 104.79}, "sites": [["Ba", "4i", 0.1642, 0, 0.6006], ["Ba", "4i", 0.1738, 0, 0.0651], ["Ba", "4i", 0.493, 0, 0.2537], ["P", "4i", 0.3373, 0, 0.1754], ["Br", "2a", 0, 0, 0], ["Br", "4i", 0.3341, 0, 0.6678], ["Cl", "2c", 0, 0, 0.5]], "relaxed_in": "r²SCAN+rVV10", "before_relaxation": {"source": "a calculated one from the Alexandria database", "space_group": "C2/m", "cell": {"a": 20.639, "b": 4.678, "c": 9.498, "beta": 104.91}, "sites": [["Ba", "4i", 0.1649, 0, 0.6068], ["Ba", "4i", 0.1742, 0, 0.063], ["Ba", "4i", 0.4907, 0, 0.2512], ["P", "4i", 0.3361, 0, 0.1732], ["Br", "2a", 0, 0, 0], ["Br", "4i", 0.3349, 0, 0.6663], ["Cl", "2c", 0, 0, 0.5]]}}, "notes_on_the_results": {"notes": ["Through its 2 P, 3 Br and 1 Cl, Ba1 shares edges with 12 Ba, and corners with 6 Ba (Ba–P/Cl/Br–Ba 175 to 180°). Through its 3 P and 3 Br, Ba2 shares edges with 12 Ba, and corners with 6 Ba (Ba–P/Br–Ba 175 to 180°). Through its 1 P, 3 Br and 2 Cl, Ba3 shares edges with 12 Ba, and corners with 6 Ba (Ba–P/Cl/Br–Ba 175 to 180°).", "The formation energy is relative to bcc Ba, black P (measured enthalpies usually start from red P or else from white P, which lies higher), solid Br₂ and Cl₂ molecules.", "No moments survive from a start with parallel spins. The first, coarse run had moments, which died in the relaxation."], "on_the_method": {"known_error": "On compounds with a large volume per atom in our tests, it missed measured formation enthalpies by 0.06 eV per atom and volumes by 1.7% on average. Its competing phases and elements may have used any of our builds. Put on one zero, their energies agreed within 0.13 meV per atom in nine of ten, but about one magnetic run in fifty ended in another state."}}, "run_times": {"relaxation_and_ground_state": ["The learned potential PET-MAD, first guess at the structure, which DFT may not use (12 atoms): 11 s on 4 vCPUs (Intel Xeon).", "r²SCAN+rVV10 single point (12 atoms, 24 k-points, spin-polarised): 36 s on 4 vCPUs (Intel Xeon).", "r²SCAN+rVV10 single point, 2 runs (12 atoms, 96 k-points, light settings): 9 s and 15 s (spin-polarised) on 16 vCPUs (Intel Xeon).", "r²SCAN+rVV10 relaxation, 3 runs (12 atoms): from 36 s (240 k-points, 4 steps) to 56 s (96 k-points, spin-polarised, 6 steps) on 16 vCPUs (Intel Xeon), summing to 2.2 min.", "r²SCAN+rVV10 single point with band energies (12 atoms, 135 k-points, bands at 178 k-points): 28 s on 16 vCPUs (Intel Xeon).", "Together these used 53 vCPU-minutes."]}}